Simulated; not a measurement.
{"material": "amorphous AlTaO₄ on monolayer MoS₂", "family": "amorphous insulators on monolayer channels", "design": {"channel": "MoS2", "host": "Ta", "guest": "Al", "share": 0.5, "nitrogen": 0}, "what": "one cell of amorphous AlTaO₄", "formula": "Al18Ta18O72", "method": "Quenched from the melt with the learned potential PET-MAD, which also gave the vibrations, and relaxed with its cell in r²SCAN (our DFT code). The gap with vibrations is from one snapshot, so its difference from the gap at rest is noisy. A gap is at Γ. It passes over one filled level for every 20 anions, and up to as many empty ones that are spread over fewer than ten atoms. The optical permittivity is from r²SCAN in VASP.", "check_against_measurements": {"summary": "This method failed its check, against 20 barriers for holes by photoemission on MoS₂ and WS₂ of one or more layers. A change of insulator was 1.31 eV off (root mean square), where 0.5 was allowed and predicting no change gives 1.28. The values were 1.0 eV off, and the worst, one each of TiO₂ and ZnO, 2.5 eV. Three changes of channel on silica were 0.95 eV off, against 0.57. Six conduction edges by internal photoemission were from 0.4 eV too low to 1.4 eV too high. These figures are from before hydrogen was tethered to the anions in the melt. The channel's gap, which the barrier for electrons subtracts, is unchecked, as are the density, the permittivity and the bonds.", "properties": {}}, "caveats": ["By our own rule, a cell is partly crystallised if its cations' strongest Bragg peak is over half a perfect crystal's. Glassy ones have 0.15 to 0.4 of it, and some lie between.", "The hybrid's gaps of these glasses can miss those of real films by about 2 eV either way. Silica's is 9.9 eV against a measured 8.9 (Afanas'ev and Stesmans, 2000)."], "quench_ps": 14.1, "partly_crystallised": false, "density_g_cm3": 5.511, "optical_permittivity_zz": 3.371, "gap_ev": {"r2scan": 3.947, "hse06": 5.092, "dielectric_dependent_pbe0": 6.317, "dielectric_dependent_pbe0_with_vibrations": 6.122}, "cations": {"Al": {"anions_around": 4.556, "median_bond_angstrom": 1.811}, "Ta": {"anions_around": 5.778, "median_bond_angstrom": 1.979}}, "largest_force_left_ev_angstrom": 0.009, "structure_from_learned_potential": {"lattice_angstrom": [[11.368, 0.0, 0.0], [0.0, 11.368, 0.0], [0.0, 0.0, 11.368]], "sites_fractional": [["Al", 0.2329, 0.3849, 0.2428], ["O", 0.0892, 0.3075, 0.7207], ["O", 0.154, 0.1205, 0.8933], ["Al", 0.7855, 0.6353, 0.7388], ["O", 0.2635, 0.9836, 0.6894], ["O", 0.9653, 0.4193, 0.4448], ["O", 0.5838, 0.1002, 0.0261], ["Ta", 0.0706, 0.2685, 0.8876], ["O", 0.7435, 0.1583, 0.6186], ["O", 0.7457, 0.0424, 0.1476], ["O", 0.9684, 0.1963, 0.5121], ["O", 0.6506, 0.8191, 0.4512], ["O", 0.0231, 0.3944, 0.9955], ["O", 0.5205, 0.2012, 0.7037], ["Ta", 0.6009, 0.1207, 0.5312], ["Al", 0.5186, 0.3609, 0.7025], ["Ta", 0.2783, 0.9532, 0.4994], ["O", 0.3093, 0.2765, 0.3291], ["Al", 0.7602, 0.848, 0.8274], ["Ta", 0.3325, 0.2414, 0.4865], ["O", 0.5502, 0.6432, 0.5484], ["Al", 0.7095, 0.0132, 0.9843], ["Ta", 0.8416, 0.1105, 0.7389], ["O", 0.6206, 0.4198, 0.6011], ["O", 0.4473, 0.0505, 0.8427], ["O", 0.8084, 0.3162, 0.024], ["O", 0.5072, 0.254, 0.4535], ["Ta", 0.0482, 0.7534, 0.8443], ["O", 0.8213, 0.7869, 0.2081], ["O", 0.4016, 0.8431, 0.5248], ["O", 0.8324, 0.9516, 0.7364], ["O", 0.5189, 0.9137, 0.1919], ["Al", 0.4785, 0.8998, 0.8751], ["Al", 0.7571, 0.5156, 0.2362], ["O", 0.9933, 0.7345, 0.0292], ["Ta", 0.9453, 0.3171, 0.1362], ["O", 0.0783, 0.7784, 0.689], ["O", 0.2178, 0.3729, 0.8809], ["O", 0.0168, 0.1811, 0.0466], ["Ta", 0.887, 0.2764, 0.4004], ["Al", 0.0827, 0.0298, 0.0254], ["O", 0.7258, 0.2473, 0.4243], ["Al", 0.3835, 0.096, 0.7083], ["Ta", 0.5789, 0.0643, 0.2008], ["Ta", 0.1153, 0.4934, 0.4773], ["Ta", 0.7938, 0.8052, 0.3777], ["O", 0.0287, 0.0794, 0.6904], ["Al", 0.0393, 0.7772, 0.5394], ["O", 0.3855, 0.3737, 0.5872], ["O", 0.8776, 0.7363, 0.8146], ["Ta", 0.0302, 0.5682, 0.036], ["Ta", 0.5483, 0.8076, 0.6045], ["Al", 0.5504, 0.1761, 0.8839], ["O", 0.0684, 0.9225, 0.8917], ["Ta", 0.7082, 0.4265, 0.9613], ["O", 0.6327, 0.4588, 0.3497], ["O", 0.9194, 0.2316, 0.8321], ["O", 0.4414, 0.2676, 0.9696], ["O", 0.683, 0.7526, 0.7188], ["O", 0.1789, 0.3256, 0.5279], ["O", 0.3209, 0.3663, 0.117], ["O", 0.4145, 0.0869, 0.5439], ["O", 0.9274, 0.1805, 0.2624], ["O", 0.1857, 0.5195, 0.6341], ["O", 0.6292, 0.8997, 0.9026], ["O", 0.8252, 0.9054, 0.9684], ["O", 0.2041, 0.115, 0.4939], ["O", 0.3953, 0.556, 0.9884], ["O", 0.6121, 0.3408, 0.8549], ["O", 0.7679, 0.5333, 0.8553], ["Ta", 0.669, 0.5433, 0.5027], ["O", 0.2089, 0.7264, 0.9028], ["O", 0.5569, 0.2516, 0.2104], ["O", 0.8414, 0.9657, 0.3584], ["O", 0.7193, 0.1159, 0.8587], ["O", 0.2775, 0.2096, 0.6861], ["O", 0.6672, 0.5016, 0.1024], ["O", 0.0372, 0.5825, 0.8704], ["O", 0.8936, 0.7894, 0.5047], ["O", 0.4017, 0.4228, 0.7917], ["O", 0.3058, 0.7607, 0.1791], ["O", 0.0732, 0.6466, 0.4701], ["O", 0.3079, 0.9572, 0.333], ["O", 0.2138, 0.9845, 0.0924], ["O", 0.4634, 0.8199, 0.7447], ["O", 0.7674, 0.619, 0.3588], ["Al", 0.6022, 0.3104, 0.3448], ["Al", 0.1005, 0.1915, 0.5974], ["O", 0.8267, 0.3708, 0.257], ["O", 0.083, 0.3552, 0.2166], ["O", 0.2176, 0.4936, 0.3521], ["O", 0.1377, 0.8804, 0.487], ["Al", 0.3589, 0.4039, 0.9527], ["O", 0.7986, 0.573, 0.6003], ["Al", 0.422, 0.2463, 0.1232], ["Al", 0.8963, 0.8395, 0.088], ["Ta", 0.3113, 0.6903, 0.0252], ["Al", 0.8802, 0.0341, 0.2306], ["O", 0.3998, 0.8366, 0.9948], ["O", 0.1805, 0.5807, 0.0944], ["O", 0.9795, 0.9657, 0.1322], ["O", 0.9034, 0.5227, 0.1353], ["Al", 0.1365, 0.0106, 0.777], ["O", 0.4056, 0.0986, 0.1672], ["O", 0.6038, 0.0647, 0.3699], ["Ta", 0.2527, 0.3847, 0.7045], ["Ta", 0.3416, 0.9264, 0.1741], ["O", 0.5985, 0.9748, 0.6048]]}, "structure_after_r2scan": {"lattice_angstrom": [[11.605, -0.149, -0.061], [-0.149, 11.677, -0.137], [-0.061, -0.137, 10.888]], "sites_fractional": [["Al", 0.2323, 0.3828, 0.2515], ["O", 0.1043, 0.2986, 0.7144], ["O", 0.1477, 0.1203, 0.8946], ["Al", 0.7781, 0.6382, 0.7408], ["O", 0.2607, 0.9803, 0.6885], ["O", 0.9722, 0.4156, 0.4684], ["O", 0.6034, 0.1164, 0.0117], ["Ta", 0.0728, 0.2695, 0.8878], ["O", 0.735, 0.1455, 0.6261], ["O", 0.7447, 0.0435, 0.1488], ["O", 0.9564, 0.1928, 0.5277], ["O", 0.6529, 0.8156, 0.4586], ["O", 0.0284, 0.3977, 0.0011], ["O", 0.5154, 0.1975, 0.7117], ["Ta", 0.5949, 0.11, 0.5414], ["Al", 0.518, 0.356, 0.7024], ["Ta", 0.278, 0.947, 0.4928], ["O", 0.3183, 0.2658, 0.312], ["Al", 0.7582, 0.8538, 0.8142], ["Ta", 0.3341, 0.2299, 0.4831], ["O", 0.5366, 0.6405, 0.5412], ["Al", 0.7203, 0.0168, 0.9801], ["Ta", 0.8621, 0.0999, 0.7231], ["O", 0.6118, 0.4262, 0.6025], ["O", 0.4355, 0.0516, 0.8515], ["O", 0.8184, 0.3204, 0.0223], ["O", 0.5065, 0.2419, 0.4603], ["Ta", 0.0423, 0.7556, 0.8415], ["O", 0.82, 0.7873, 0.2063], ["O", 0.3954, 0.8388, 0.5172], ["O", 0.8321, 0.9455, 0.7101], ["O", 0.5204, 0.9285, 0.1808], ["Al", 0.4794, 0.9064, 0.8737], ["Al", 0.7609, 0.5129, 0.2372], ["O", 0.993, 0.7377, 0.0323], ["Ta", 0.9489, 0.317, 0.1402], ["O", 0.0811, 0.7847, 0.683], ["O", 0.2209, 0.3724, 0.8849], ["O", 0.0185, 0.1854, 0.0522], ["Ta", 0.8848, 0.2834, 0.4137], ["Al", 0.0791, 0.0349, 0.0284], ["O", 0.7288, 0.2637, 0.438], ["Al", 0.3765, 0.091, 0.7099], ["Ta", 0.5808, 0.0757, 0.1931], ["Ta", 0.1234, 0.4895, 0.4827], ["Ta", 0.7932, 0.807, 0.3782], ["O", 0.0372, 0.071, 0.6829], ["Al", 0.0471, 0.7704, 0.5265], ["O", 0.3878, 0.365, 0.5832], ["O", 0.8765, 0.741, 0.805], ["Ta", 0.0237, 0.573, 0.0357], ["Ta", 0.5381, 0.8005, 0.5998], ["Al", 0.5247, 0.1854, 0.8937], ["O", 0.0636, 0.9228, 0.8927], ["Ta", 0.7141, 0.4211, 0.9582], ["O", 0.6335, 0.4527, 0.3479], ["O", 0.933, 0.2434, 0.8138], ["O", 0.4322, 0.2724, 0.9841], ["O", 0.6757, 0.7486, 0.7207], ["O", 0.1848, 0.3157, 0.5151], ["O", 0.3186, 0.3778, 0.1235], ["O", 0.4092, 0.0794, 0.5433], ["O", 0.9188, 0.1847, 0.269], ["O", 0.1949, 0.5106, 0.6413], ["O", 0.6293, 0.9217, 0.8839], ["O", 0.8151, 0.8929, 0.9671], ["O", 0.2031, 0.1085, 0.4859], ["O", 0.3839, 0.563, 0.9919], ["O", 0.6096, 0.3323, 0.8595], ["O", 0.7645, 0.5341, 0.8552], ["Ta", 0.6589, 0.5477, 0.4998], ["O", 0.2015, 0.7305, 0.9004], ["O", 0.5526, 0.2512, 0.2187], ["O", 0.8401, 0.9648, 0.3667], ["O", 0.7929, 0.1017, 0.8741], ["O", 0.2843, 0.2057, 0.6825], ["O", 0.6678, 0.4899, 0.1028], ["O", 0.0267, 0.5877, 0.8639], ["O", 0.9036, 0.7794, 0.494], ["O", 0.4068, 0.4158, 0.798], ["O", 0.3003, 0.7737, 0.1809], ["O", 0.0806, 0.6364, 0.47], ["O", 0.3203, 0.968, 0.3277], ["O", 0.209, 0.9902, 0.0941], ["O", 0.4588, 0.8149, 0.7468], ["O", 0.7541, 0.6222, 0.3561], ["Al", 0.6028, 0.3088, 0.3599], ["Al", 0.1021, 0.186, 0.588], ["O", 0.8382, 0.3775, 0.2653], ["O", 0.0827, 0.3584, 0.2328], ["O", 0.235, 0.4904, 0.3632], ["O", 0.1419, 0.8703, 0.4659], ["Al", 0.3587, 0.4085, 0.9628], ["O", 0.7898, 0.5758, 0.5966], ["Al", 0.4076, 0.2533, 0.1477], ["Al", 0.8966, 0.8409, 0.0859], ["Ta", 0.3025, 0.6937, 0.0259], ["Al", 0.8752, 0.0382, 0.2373], ["O", 0.3939, 0.8443, 0.9923], ["O", 0.1727, 0.5924, 0.0955], ["O", 0.9721, 0.9725, 0.1328], ["O", 0.8984, 0.5334, 0.1371], ["Al", 0.1365, 0.0057, 0.7776], ["O", 0.4112, 0.1006, 0.1492], ["O", 0.6133, 0.0704, 0.3701], ["Ta", 0.26, 0.3764, 0.7048], ["Ta", 0.344, 0.9339, 0.1586], ["O", 0.5834, 0.9679, 0.6099]]}, "run_times": ["r²SCAN and HSE06 on the channel in our DFT code, 2 runs (3 to 12 atoms): 8 to 30 s each on 16 vCPUs (AMD EPYC, Intel Xeon).", "melt, quench and vibrations of the glass with PET-MAD, 6 runs (108 atoms): 1,697 to 1,790 s each on 4 vCPUs (AMD EPYC).", "r²SCAN relaxation of the glass in our DFT code, 6 runs (108 atoms): 125 to 575 s each on 16 vCPUs (AMD EPYC).", "levels of the glass in our DFT code, once with HSE06 and twice with dielectric-dependent PBE0, 6 runs (108 atoms): 189 to 618 s each on 16 vCPUs (AMD EPYC, Intel Xeon).", "melt and quench of the film with PET-MAD, 16 runs (132 atoms): 754 to 1,590 s each on 4 vCPUs (Intel Xeon).", "relaxation of the sheet on the film with PET-MAD and D3, 16 runs (168 atoms): 228 to 507 s each on 4 vCPUs (AMD EPYC, Intel Xeon).", "r²SCAN+rVV10 relaxation of the stack in our DFT code, 16 runs (168 atoms): 55 to 116 s each on 16 vCPUs (AMD EPYC, Intel Xeon)."]}